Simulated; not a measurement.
{"formula": "(H3O)(HF)3F", "space_group": "P-1", "property": "band gap", "method": {"name": "HSE06, without phonons or spin–orbit coupling, but for the values that name the coupling", "program": "dft", "known_error": "In our tests on crystals of molecules or rare-gas atoms, HSE06's gap was 2 to 4.6 eV narrower than our G₀W₀'s and 3.8 narrower than one measured band gap, though 0.3 above one edge of absorption."}, "notes": ["HSE06's band edges were sought on its k-mesh, at points where the ground state's bands lie at or near their edges, and where its own levels pointed to a narrower gap. So a place that symmetry doesn't fix is usually taken from those bands, and is only rough.", "Coordinates of k are in the reciprocal axes of the conventional cell."], "structure": {"cell": {"a": 5.374, "b": 6.049, "c": 6.731, "alpha": 101.04, "beta": 114.83, "gamma": 106.97}, "sites": [["O", "2i", 0.1044, 0.1596, 0.3952], ["H", "2i", 0.0737, 0.2713, 0.503], ["H", "2i", 0.0994, 0.9739, 0.74], ["H", "2i", 0.1044, 0.6794, 0.2479], ["H", "2i", 0.2246, 0.2583, 0.3363], ["H", "2i", 0.3774, 0.8117, 0.104], ["H", "2i", 0.4138, 0.3113, 0.1152], ["F", "2i", 0.03, 0.5964, 0.3351], ["F", "2i", 0.1966, 0.8152, 0.1173], ["F", "2i", 0.3849, 0.1792, 0.9118], ["F", "2i", 0.4288, 0.4046, 0.2618]], "relaxed_in": "r²SCAN+rVV10", "starting_structure": "a calculated one from the Materials Project"}, "values": {"band_gap_eV": 9.81, "gap_type": "indirect", "valence_top_at": "near k = (0.21, −0.42, 0.28)", "conduction_bottom_at": "Γ", "least_direct_gap_eV": 9.95, "least_direct_gap_at": "Γ", "band_gap_with_spin_orbit_eV": 9.81}, "ground_state": {"method": "r²SCAN+rVV10", "program": "dft", "energy_above_hull_meV_per_atom": 0, "band_gap_eV": 8.2, "magnetic_order": "none"}, "notes_on_the_results": {"notes": ["Spin–orbit coupling doesn't change the gap in r²SCAN on this structure, and so is taken not to change HSE06's."]}, "run_times": {"this_property": ["HSE06 single point with band energies (22 atoms, 36 k-points, bands at 7 k-points): 11 s on 16 vCPUs (AMD EPYC).", "r²SCAN single point (22 atoms, 64 k-points): 9 s on 4 vCPUs (AMD EPYC).", "r²SCAN single point (22 atoms, 240 k-points): 10 s on 16 vCPUs (AMD EPYC).", "r²SCAN single point with band energies, 2 runs (22 atoms, 64 k-points): 5 s (bands at 22 k-points) and 8 s (bands at 149 k-points) on 16 vCPUs (AMD EPYC).", "r²SCAN+SOC single point with band energies (22 atoms, 64 k-points, with a search for the band edges over many further k-points): 12 s on 16 vCPUs (AMD EPYC).", "Together these used 13 vCPU-minutes.", "Of these, the runs added for a study of the band edges with spin–orbit coupling (methods run: r²SCAN, r²SCAN+SOC) used 9.9 vCPU-minutes.", "A calculation may also rest on runs that weren't added for it."]}}